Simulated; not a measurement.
{"formula": "Gd3GaN", "space_group": "Pm-3m", "property": "plasma frequency and Fermi velocity", "method": {"name": "r²SCAN", "program": "The DFT code and BoltzTraP2 26.3.1", "known_error": "In our tests on 28 metals, its plasma frequencies missed the measured ones by 13% in the median and were mostly too high, most of all in the magnets Fe and FeSn, at 1.7 and 2.6 times the measured."}, "notes": ["BoltzTraP2 interpolated the bands from 85 irreducible k-points. The sums over the Fermi surface are at 300 K, without spin–orbit coupling. The plasma frequency is Drude's, unscreened. All electrons are taken to have one mean free path λ, which isn't calculated. Correlations that make electrons heavier are left out.", "These are the figures of the magnetic order that is given, and can change much with that order.", "The remaining notes are on the crystal's structure and ground state.", "r²SCAN can choose the wrong magnetic order in a metal."], "caution": "The crystal's structure or ground state is in some doubt; see the notes after the results.", "values": {"plasma_frequency_eV": 2.89, "rms_fermi_velocity_1e5_m_per_s": 4.75, "resistivity_times_mean_free_path_1e-16_ohm_m2": 29.3, "spin_polarisation_of_current_percent": 79}, "structure": {"cell": {"a": 4.803}, "sites": [["Gd", "3c", 0, 0.5, 0.5], ["Ga", "1a", 0, 0, 0], ["N", "1b", 0.5, 0.5, 0.5]], "relaxed_in": "r²SCAN", "starting_structure": "a calculated one, made by putting other elements into a structure from the Materials Project or the Crystallography Open Database and relaxing it with the learned potential PET-OMat"}, "ground_state": {"method": "r²SCAN", "program": "dft", "energy_above_hull_meV_per_atom": 0, "magnetic_order": "ferromagnetic", "kind_of_order_is_decided_in_this_method": false}, "notes_on_the_results": {"notes": ["The mean plasma frequency is 2.73 eV for the majority spin and 0.94 eV for the minority spin, which add in squares. In these sums the two spins have 0.23 and 0.09 states per eV and atom, with root-mean-square velocities of 5.31 and 2.90 × 10⁵ m/s. With one relaxation time, the current's spin polarisation is 79%, in favour of the majority spin.", "The remaining notes are on the crystal's structure and ground state.", "The magnetic order is undecided, since the lowest states are too close to rank with confidence."]}, "run_times": {"this_property": ["r²SCAN single point with band energies, 2 runs (5 atoms, 1,024 k-points, spin-polarised): 13 s (bands at 40 k-points) and 16 s (bands at 85 k-points) on 4 vCPUs (AMD EPYC).", "r²SCAN single point with band energies (5 atoms, 1,024 k-points, bands at 320 k-points, spin-polarised): 10 s on 16 vCPUs (AMD EPYC).", "BoltzTraP2, band interpolation and Boltzmann transport, 2 runs (5 atoms, 11 bands): 4 s (40 irreducible k-points) and 5 s (85 irreducible k-points) on 4 vCPUs (AMD EPYC).", "Together these used 5.2 vCPU-minutes."]}}